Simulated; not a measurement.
{"formula": "C20H16N4O4", "space_group": "P-1", "property": "spin–orbit splittings at the band edges", "method": {"name": "r²SCAN with spin–orbit coupling", "program": "dft", "known_error": "In our tests on 11 semiconductors with no atom heavier than tellurium, r²SCAN's split-off energies were typically 5% under the measured ones (in Carrier and Wei, arXiv:cond-mat/0403409), while its gaps are usually too narrow, and its spin splittings have had only one test against measurement (Sakano et al., arXiv:1205.3005)."}, "notes": ["The bands, and so the gap, were made self-consistent with spin–orbit coupling, with no atom moved.", "The crystal has an inversion, which with time reversal keeps every level twofold, so no band's spins are split.", "Coordinates of k are in the reciprocal axes of the conventional cell."], "caution": "The crystal's structure or ground state is in some doubt; see the notes after the results.", "structure": {"cell": {"a": 3.72, "b": 8.952, "c": 12.06, "alpha": 87.01, "beta": 81.76, "gamma": 79.51}, "sites": [["C", "2i", 0.0189, 0.4177, 0.4031], ["C", "2i", 0.0796, 0.6457, 0.4912], ["C", "2i", 0.0964, 0.565, 0.395], ["C", "2i", 0.1753, 0.1966, 0.2827], ["C", "2i", 0.2763, 0.9985, 0.1521], ["C", "2i", 0.3776, 0.0964, 0.355], ["C", "2i", 0.3738, 0.6126, 0.9928], ["C", "2i", 0.4199, 0.478, 0.9244], ["C", "2i", 0.4775, 0.0501, 0.6769], ["C", "2i", 0.4719, 0.8972, 0.2201], ["H", "2i", 0.0164, 0.7912, 0.8773], ["H", "2i", 0.0904, 0.5886, 0.7608], ["H", "2i", 0.1544, 0.7577, 0.4839], ["H", "2i", 0.1814, 0.6128, 0.313], ["H", "2i", 0.2221, 0.9677, 0.0713], ["H", "2i", 0.3143, 0.1256, 0.6224], ["H", "2i", 0.4183, 0.2181, 0.8062], ["H", "2i", 0.4257, 0.1384, 0.433], ["O", "2i", 0.2188, 0.7481, 0.9818], ["O", "2i", 0.3204, 0.4545, 0.833], ["N", "2i", 0.0247, 0.3422, 0.3031], ["N", "2i", 0.1353, 0.1419, 0.1831]], "relaxed_in": "r²SCAN+rVV10", "starting_structure": "a measured one from the Crystallography Open Database"}, "values": {"r²SCAN_gap_without_the_coupling_eV": 1.9, "r²SCAN_gap_with_the_coupling_eV": 1.91, "valence_top_at": "near k = (0.33, 0.33, 0.61)", "conduction_bottom_at": "zone-boundary point k = (0, 0, 0.5)", "valence_spin_splitting_meV": 0, "valence_spin_splitting_coefficient_α_eV_Å": 0, "conduction_spin_splitting_meV": 0, "conduction_spin_splitting_coefficient_α_eV_Å": 0}, "ground_state": {"method": "r²SCAN+rVV10", "program": "dft", "energy_above_hull_meV_per_atom": 234, "magnetic_order": "none"}, "notes_on_the_results": {"notes": ["Without the coupling, neither edge is a threefold level that lies clear of the other bands, so no split-off energy is given.", "The remaining notes are on the crystal's structure and ground state.", "In our tests on crystals of molecules, so narrow a gap in r²SCAN+rVV10 was typically 25 to 40% narrower than HSE06's, which may itself be too narrow."]}, "run_times": {"this_property": ["r²SCAN single point, 2 runs (44 atoms): 7 s (24 k-points) and 16 s (108 k-points) on 16 vCPUs (AMD EPYC).", "r²SCAN single point with band energies, 2 runs (44 atoms, 24 k-points): 11 s (bands at 53 k-points) and 16 s (bands at 110 k-points) on 16 vCPUs (AMD EPYC).", "r²SCAN+SOC single point with band energies (44 atoms, 24 k-points, with a search for the band edges over many further k-points): 27 s on 16 vCPUs (AMD EPYC).", "Together these used 21 vCPU-minutes."]}}